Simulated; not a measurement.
{"series": "Core levels after adsorption of Hf(MeCp)2Me(OMe) on the metals, nitrides and oxides that meet in selective deposition", "what_changes": "the surface", "about": "These values are gathered from the members' own records, and the series may have further members that aren't given here. A pair of members is compared in the methods that have both. The methods disagree on it if two put it in opposite orders, each by more than any stated margin, and it's otherwise too close to tell if one is within that margin. Signs are counted likewise. A percentage is null where the mean size is within the margin. Agreement between methods doesn't show that they're right.", "quantities": [{"quantity": "Hf 4f7/2 binding energy from the Fermi level, in eV", "methods_and_checks": ["Plane-wave PAW DFT in VASP 6.6.1, as the difference of total energies with and without a core hole, corrected on a surface for the hole's periodic images. Each functional takes the same structure, which r²SCAN+rVV10 in our DFT code relaxed, mostly from a learned potential's proposal. Each element's binding energies are tied to one measured line, so the functionals' agreement on their size shows little, and it's their changes between members that test them. The runs have a frozen core, and on our test molecules r²SCAN's 2p shifts of Al, Si, P and S were on average 6 to 7% larger than all-electron PySCF's, by up to 0.6 eV, and some metals' were off by as large a share or more. A small shift whose initial- and final-state parts nearly cancel can be off by a larger one. A member with unlike atoms of an element gives the sort that its note names. Unless the quantity names an element, that atom can be of another element from one member to the next, as the one that binds comes first. Outside metals each face has its own zero, its vacuum level, so a change of binding energy between faces includes that of their potentials, and spectra wouldn't show it as it stands. Members can differ in their site and coverage, and their own records have the known errors."], "members": [{"member": "bare Ru(0001)", "note": "4f7/2 of Hf in Hf(MeCp)2Me(OMe), bonded to O and 7 C, and to 3 Ru of the surface; its own record has a doubt; its sort is unchecked against measurements", "r²SCAN": 15.52, "RPBE": 15.39, "PBEsol": 15.3}, {"member": "Ru(0001), with a quarter layer of O in hcp hollows (2×2)", "note": "4f7/2 of Hf in Hf(MeCp)2Me(OMe), bonded to O and 11 C, and to O of the surface; its sort is unchecked against measurements", "r²SCAN": 15.89, "RPBE": 15.76, "PBEsol": 15.62}, {"member": "bare Mo(110)", "note": "4f7/2 of Hf in Hf(MeCp)2Me(OMe), bonded to O, H and 11 C, and to Mo of the surface; its own record has a doubt; its sort is unchecked against measurements", "r²SCAN": 16.36, "RPBE": 16.2, "PBEsol": 16.1}], "agreement": {"margin": 0.1, "all methods": {"on_each_member's_sign": {"agree": 3, "disagree": 0}, "on_each_pair's_order": {"agree": 3, "disagree": 0}}, "RPBE against r²SCAN": {"on_each_member's_sign": {"agree": 3, "disagree": 0}, "on_each_pair's_order": {"agree": 3, "disagree": 0}, "mean_difference": -0.14, "mean_absolute_difference_as_percent_of_the_mean_size": 0.9, "mean_absolute_difference_in_changes_between_members_as_percent_of_their_mean_size": 3.6}, "PBEsol against r²SCAN": {"on_each_member's_sign": {"agree": 3, "disagree": 0}, "on_each_pair's_order": {"agree": 3, "disagree": 0}, "mean_difference": -0.25, "mean_absolute_difference_as_percent_of_the_mean_size": 1.6, "mean_absolute_difference_in_changes_between_members_as_percent_of_their_mean_size": 6.0}}}, {"quantity": "shift from free Hf(MeCp)2Me(OMe)'s Hf bonded to O and 11 C, in eV", "methods_and_checks": ["Plane-wave PAW DFT in VASP 6.6.1, as the difference of total energies with and without a core hole, corrected on a surface for the hole's periodic images. Each functional takes the same structure, which r²SCAN+rVV10 in our DFT code relaxed, mostly from a learned potential's proposal. Each element's binding energies are tied to one measured line, so the functionals' agreement on their size shows little, and it's their changes between members that test them. The runs have a frozen core, and on our test molecules r²SCAN's 2p shifts of Al, Si, P and S were on average 6 to 7% larger than all-electron PySCF's, by up to 0.6 eV, and some metals' were off by as large a share or more. A small shift whose initial- and final-state parts nearly cancel can be off by a larger one. A member with unlike atoms of an element gives the sort that its note names. Unless the quantity names an element, that atom can be of another element from one member to the next, as the one that binds comes first. Outside metals each face has its own zero, its vacuum level, so a change of binding energy between faces includes that of their potentials, and spectra wouldn't show it as it stands. Members can differ in their site and coverage, and their own records have the known errors."], "members": [{"member": "bare Ru(0001)", "note": "4f7/2 of Hf in Hf(MeCp)2Me(OMe), bonded to O and 7 C, and to 3 Ru of the surface; counted from free Hf(MeCp)2Me(OMe)'s Hf bonded to O and 11 C; its own record has a doubt; its sort is unchecked against measurements", "r²SCAN": -0.26, "RPBE": -0.36, "PBEsol": -0.14}, {"member": "Ru(0001), with a quarter layer of O in hcp hollows (2×2)", "note": "4f7/2 of Hf in Hf(MeCp)2Me(OMe), bonded to O and 11 C, and to O of the surface; counted from free Hf(MeCp)2Me(OMe)'s Hf bonded to O and 11 C; its sort is unchecked against measurements", "r²SCAN": 0.27, "PBEsol": 0.3}, {"member": "bare Mo(110)", "note": "4f7/2 of Hf in Hf(MeCp)2Me(OMe), bonded to O, H and 11 C, and to Mo of the surface; counted from free Hf(MeCp)2Me(OMe)'s Hf bonded to O and 11 C; its own record has a doubt; its sort is unchecked against measurements", "r²SCAN": 0.16, "RPBE": 0.02, "PBEsol": 0.23}, {"member": "β-Si₃N₄(0001) with 6.0 NH₂ and 6.0 NH per nm²", "note": "4f7/2 of Hf in Hf(MeCp)2Me(OMe) (which has no bond to the surface), bonded to O and 11 C; counted from free Hf(MeCp)2Me(OMe)'s Hf bonded to O and 11 C; its sort is unchecked against measurements", "r²SCAN": -0.96, "HSE06": -0.97, "PBEsol": -0.99}, {"member": "hydroxylated α-Al₂O₃(0001), with 15.3 bridging OH per nm²", "note": "4f7/2 of Hf in Hf(MeCp)2Me(OMe) (which has no bond to the surface), bonded to O and 11 C; counted from free Hf(MeCp)2Me(OMe)'s Hf bonded to O and 11 C; its sort is unchecked against measurements", "r²SCAN": -0.62, "HSE06": -0.63, "PBEsol": -0.65}, {"member": "hydroxylated monoclinic HfO₂(-111), with 2.3 terminal OH and 2.3 bridging OH per nm²", "note": "4f7/2 of Hf in Hf(MeCp)2Me(OMe), bonded to O and 11 C, and to O of the surface; counted from free Hf(MeCp)2Me(OMe)'s Hf bonded to O and 11 C; its own record has a doubt; its sort is unchecked against measurements", "r²SCAN": 0.23, "HSE06": 0.28, "PBEsol": 0.18}, {"member": "amorphous SiO₂ with 4.1 OH per nm²", "note": "4f7/2 of Hf in Hf(MeCp)2Me(OMe) (which has no bond to the surface), bonded to O and 11 C; counted from free Hf(MeCp)2Me(OMe)'s Hf bonded to O and 11 C; its sort is unchecked against measurements", "r²SCAN": 0.48, "HSE06": 0.47, "PBEsol": 0.46}, {"member": "α-cristobalite SiO₂(101) with 4.9 single silanols per nm²", "note": "4f7/2 of Hf in Hf(MeCp)2Me(OMe) (which has no bond to the surface), bonded to O and 11 C; counted from free Hf(MeCp)2Me(OMe)'s Hf bonded to O and 11 C; its sort is unchecked against measurements", "r²SCAN": 0.34, "HSE06": 0.34, "PBEsol": 0.31}, {"member": "amorphous SiO₂ with 4.1 Si–CH₃ per nm²", "note": "4f7/2 of Hf in Hf(MeCp)2Me(OMe) (which has no bond to the surface), bonded to O and 11 C; counted from free Hf(MeCp)2Me(OMe)'s Hf bonded to O and 11 C; its sort is unchecked against measurements", "r²SCAN": -0.75, "HSE06": -0.74, "PBEsol": -0.8}, {"member": "α-cristobalite SiO₂(101) with 2.4 OSiMe₃ and 2.4 OH per nm²", "note": "4f7/2 of Hf in Hf(MeCp)2Me(OMe) (which has no bond to the surface), bonded to O and 11 C; counted from free Hf(MeCp)2Me(OMe)'s Hf bonded to O and 11 C; its sort is unchecked against measurements", "r²SCAN": -0.72, "HSE06": -0.71, "PBEsol": -0.76}]}, {"quantity": "O 1s binding energy from the Fermi level, in eV", "methods_and_checks": ["Plane-wave PAW DFT in VASP 6.6.1, as the difference of total energies with and without a core hole, corrected on a surface for the hole's periodic images. Each functional takes the same structure, which r²SCAN+rVV10 in our DFT code relaxed, mostly from a learned potential's proposal. Each element's binding energies are tied to one measured line, so the functionals' agreement on their size shows little, and it's their changes between members that test them. The runs have a frozen core, and on our test molecules r²SCAN's 2p shifts of Al, Si, P and S were on average 6 to 7% larger than all-electron PySCF's, by up to 0.6 eV, and some metals' were off by as large a share or more. A small shift whose initial- and final-state parts nearly cancel can be off by a larger one. A member with unlike atoms of an element gives the sort that its note names. Unless the quantity names an element, that atom can be of another element from one member to the next, as the one that binds comes first. Outside metals each face has its own zero, its vacuum level, so a change of binding energy between faces includes that of their potentials, and spectra wouldn't show it as it stands. Members can differ in their site and coverage, and their own records have the known errors."], "members": [{"member": "bare Ru(0001)", "note": "1s of O in Hf(MeCp)2Me(OMe), bonded to C and Hf, and to Ru of the surface; its own record has a doubt; its sort is unchecked against measurements", "r²SCAN": 531.74, "RPBE": 531.71, "PBEsol": 531.86}, {"member": "Ru(0001), with a quarter layer of O in hcp hollows (2×2)", "note": "1s of O in Hf(MeCp)2Me(OMe), bonded to C and Hf, and to Ru of the surface; its sort is unchecked against measurements", "r²SCAN": 530.66, "RPBE": 530.68, "PBEsol": 530.85}, {"member": "bare Mo(110)", "note": "1s of O in Hf(MeCp)2Me(OMe), bonded to C and Hf, and to Mo of the surface; its own record has a doubt; its sort is unchecked against measurements", "r²SCAN": 532.14, "RPBE": 532.09, "PBEsol": 532.25}], "agreement": {"margin": 0.1, "all methods": {"on_each_member's_sign": {"agree": 3, "disagree": 0}, "on_each_pair's_order": {"agree": 3, "disagree": 0}}, "RPBE against r²SCAN": {"on_each_member's_sign": {"agree": 3, "disagree": 0}, "on_each_pair's_order": {"agree": 3, "disagree": 0}, "mean_difference": -0.02, "mean_absolute_difference_as_percent_of_the_mean_size": 0.0, "mean_absolute_difference_in_changes_between_members_as_percent_of_their_mean_size": 4.7}, "PBEsol against r²SCAN": {"on_each_member's_sign": {"agree": 3, "disagree": 0}, "on_each_pair's_order": {"agree": 3, "disagree": 0}, "mean_difference": 0.14, "mean_absolute_difference_as_percent_of_the_mean_size": 0.0, "mean_absolute_difference_in_changes_between_members_as_percent_of_their_mean_size": 5.4}}}, {"quantity": "shift from free Hf(MeCp)2Me(OMe)'s O bonded to C and Hf, in eV", "methods_and_checks": ["Plane-wave PAW DFT in VASP 6.6.1, as the difference of total energies with and without a core hole, corrected on a surface for the hole's periodic images. Each functional takes the same structure, which r²SCAN+rVV10 in our DFT code relaxed, mostly from a learned potential's proposal. Each element's binding energies are tied to one measured line, so the functionals' agreement on their size shows little, and it's their changes between members that test them. The runs have a frozen core, and on our test molecules r²SCAN's 2p shifts of Al, Si, P and S were on average 6 to 7% larger than all-electron PySCF's, by up to 0.6 eV, and some metals' were off by as large a share or more. A small shift whose initial- and final-state parts nearly cancel can be off by a larger one. A member with unlike atoms of an element gives the sort that its note names. Unless the quantity names an element, that atom can be of another element from one member to the next, as the one that binds comes first. Outside metals each face has its own zero, its vacuum level, so a change of binding energy between faces includes that of their potentials, and spectra wouldn't show it as it stands. Members can differ in their site and coverage, and their own records have the known errors."], "members": [{"member": "bare Ru(0001)", "note": "1s of O in Hf(MeCp)2Me(OMe), bonded to C and Hf, and to Ru of the surface; counted from free Hf(MeCp)2Me(OMe)'s O bonded to C and Hf; its own record has a doubt; its sort is unchecked against measurements", "r²SCAN": 0.35, "RPBE": 0.23, "PBEsol": 0.42}, {"member": "Ru(0001), with a quarter layer of O in hcp hollows (2×2)", "note": "1s of O in Hf(MeCp)2Me(OMe), bonded to C and Hf, and to Ru of the surface; counted from free Hf(MeCp)2Me(OMe)'s O bonded to C and Hf; its sort is unchecked against measurements", "r²SCAN": -0.57, "RPBE": -0.64, "PBEsol": -0.47}, {"member": "bare Mo(110)", "note": "1s of O in Hf(MeCp)2Me(OMe), bonded to C and Hf, and to Mo of the surface; counted from free Hf(MeCp)2Me(OMe)'s O bonded to C and Hf; its own record has a doubt; its sort is unchecked against measurements", "r²SCAN": 0.33, "RPBE": 0.19, "PBEsol": 0.38}, {"member": "β-Si₃N₄(0001) with 6.0 NH₂ and 6.0 NH per nm²", "note": "1s of O in Hf(MeCp)2Me(OMe) (which has no bond to the surface), bonded to C and Hf; counted from free Hf(MeCp)2Me(OMe)'s O bonded to C and Hf; its sort is unchecked against measurements", "r²SCAN": -1.07, "HSE06": -1.09, "PBEsol": -1.11}, {"member": "hydroxylated α-Al₂O₃(0001), with 15.3 bridging OH per nm²", "note": "1s of O in Hf(MeCp)2Me(OMe) (which has no bond to the surface), bonded to C and Hf; counted from free Hf(MeCp)2Me(OMe)'s O bonded to C and Hf; its sort is unchecked against measurements", "r²SCAN": -0.87, "HSE06": -0.86, "PBEsol": -0.9}, {"member": "hydroxylated monoclinic HfO₂(-111), with 2.3 terminal OH and 2.3 bridging OH per nm²", "note": "1s of O in Hf(MeCp)2Me(OMe), bonded to C and Hf, and to Hf of the surface; counted from free Hf(MeCp)2Me(OMe)'s O bonded to C and Hf; its own record has a doubt; its sort is unchecked against measurements", "r²SCAN": 0.14, "HSE06": 0.21, "PBEsol": 0.06}, {"member": "amorphous SiO₂ with 4.1 OH per nm²", "note": "1s of O in Hf(MeCp)2Me(OMe) (which has no bond to the surface), bonded to C and Hf; counted from free Hf(MeCp)2Me(OMe)'s O bonded to C and Hf; its sort is unchecked against measurements", "r²SCAN": 0.65, "HSE06": 0.66, "PBEsol": 0.62}, {"member": "α-cristobalite SiO₂(101) with 4.9 single silanols per nm²", "note": "1s of O in Hf(MeCp)2Me(OMe) (which has no bond to the surface), bonded to C and Hf; counted from free Hf(MeCp)2Me(OMe)'s O bonded to C and Hf; its sort is unchecked against measurements", "r²SCAN": 0.38, "HSE06": 0.4, "PBEsol": 0.35}, {"member": "amorphous SiO₂ with 4.1 Si–CH₃ per nm²", "note": "1s of O in Hf(MeCp)2Me(OMe) (which has no bond to the surface), bonded to C and Hf; counted from free Hf(MeCp)2Me(OMe)'s O bonded to C and Hf; its sort is unchecked against measurements", "r²SCAN": -0.94, "HSE06": -0.94, "PBEsol": -0.99}, {"member": "α-cristobalite SiO₂(101) with 2.4 OSiMe₃ and 2.4 OH per nm²", "note": "1s of O in Hf(MeCp)2Me(OMe) (which has no bond to the surface), bonded to C and Hf; counted from free Hf(MeCp)2Me(OMe)'s O bonded to C and Hf; its sort is unchecked against measurements", "r²SCAN": -0.97, "HSE06": -0.97, "PBEsol": -1.01}], "agreement": {"margin": 0.1, "all methods": {"on_each_member's_sign": {"agree": 9, "disagree": 0, "too_close_to_tell": 1}, "on_each_pair's_order": {"agree": 38, "disagree": 0, "too_close_to_tell": 7}}, "PBEsol against r²SCAN": {"on_each_member's_sign": {"agree": 9, "disagree": 0, "too_close_to_tell": 1}, "on_each_pair's_order": {"agree": 38, "disagree": 0, "too_close_to_tell": 7}, "mean_difference": -0.008, "mean_absolute_difference_as_percent_of_the_mean_size": 8.3, "mean_absolute_difference_in_changes_between_members_as_percent_of_their_mean_size": 8.2}, "HSE06 against r²SCAN": {"on_each_member's_sign": {"agree": 7, "disagree": 0}, "on_each_pair's_order": {"agree": 17, "disagree": 0, "too_close_to_tell": 4}, "mean_difference": 0.0129, "mean_absolute_difference_as_percent_of_the_mean_size": 2.6, "mean_absolute_difference_in_changes_between_members_as_percent_of_their_mean_size": 3.6}, "RPBE against r²SCAN": {"on_each_member's_sign": {"agree": 3, "disagree": 0}, "on_each_pair's_order": {"agree": 2, "disagree": 0, "too_close_to_tell": 1}, "mean_difference": -0.11, "mean_absolute_difference_as_percent_of_the_mean_size": 26.4, "mean_absolute_difference_in_changes_between_members_as_percent_of_their_mean_size": 7.6}}}, {"quantity": "C 1s binding energy from the Fermi level, in eV", "methods_and_checks": ["Plane-wave PAW DFT in VASP 6.6.1, as the difference of total energies with and without a core hole, corrected on a surface for the hole's periodic images. Each functional takes the same structure, which r²SCAN+rVV10 in our DFT code relaxed, mostly from a learned potential's proposal. Each element's binding energies are tied to one measured line, so the functionals' agreement on their size shows little, and it's their changes between members that test them. The runs have a frozen core, and on our test molecules r²SCAN's 2p shifts of Al, Si, P and S were on average 6 to 7% larger than all-electron PySCF's, by up to 0.6 eV, and some metals' were off by as large a share or more. A small shift whose initial- and final-state parts nearly cancel can be off by a larger one. A member with unlike atoms of an element gives the sort that its note names. Unless the quantity names an element, that atom can be of another element from one member to the next, as the one that binds comes first. Outside metals each face has its own zero, its vacuum level, so a change of binding energy between faces includes that of their potentials, and spectra wouldn't show it as it stands. Members can differ in their site and coverage, and their own records have the known errors."], "members": [{"member": "bare Ru(0001)", "note": "1s of C in Hf(MeCp)2Me(OMe), bonded to 3 H and Hf, and to 3 Ru of the surface; its own record has a doubt; its sort is unchecked against measurements", "r²SCAN": 284.71, "RPBE": 284.73, "PBEsol": 284.8}, {"member": "Ru(0001), with a quarter layer of O in hcp hollows (2×2)", "note": "1s of C in Hf(MeCp)2Me(OMe), bonded to 3 H and Hf; its sort is unchecked against measurements", "r²SCAN": 282.57, "RPBE": 282.63, "PBEsol": 282.67}, {"member": "bare Mo(110)", "note": "1s of C in Hf(MeCp)2Me(OMe), bonded to 3 H and Hf, and to 3 Mo of the surface; its own record has a doubt; its sort is unchecked against measurements", "r²SCAN": 284.91, "RPBE": 284.95, "PBEsol": 285.03}], "agreement": {"margin": 0.1, "all methods": {"on_each_member's_sign": {"agree": 3, "disagree": 0}, "on_each_pair's_order": {"agree": 3, "disagree": 0}}, "RPBE against r²SCAN": {"on_each_member's_sign": {"agree": 3, "disagree": 0}, "on_each_pair's_order": {"agree": 3, "disagree": 0}, "mean_difference": 0.04, "mean_absolute_difference_as_percent_of_the_mean_size": 0.0, "mean_absolute_difference_in_changes_between_members_as_percent_of_their_mean_size": 1.7}, "PBEsol against r²SCAN": {"on_each_member's_sign": {"agree": 3, "disagree": 0}, "on_each_pair's_order": {"agree": 3, "disagree": 0}, "mean_difference": 0.103, "mean_absolute_difference_as_percent_of_the_mean_size": 0.0, "mean_absolute_difference_in_changes_between_members_as_percent_of_their_mean_size": 1.3}}}, {"quantity": "shift from free Hf(MeCp)2Me(OMe)'s C bonded to 3 H and Hf, in eV", "methods_and_checks": ["Plane-wave PAW DFT in VASP 6.6.1, as the difference of total energies with and without a core hole, corrected on a surface for the hole's periodic images. Each functional takes the same structure, which r²SCAN+rVV10 in our DFT code relaxed, mostly from a learned potential's proposal. Each element's binding energies are tied to one measured line, so the functionals' agreement on their size shows little, and it's their changes between members that test them. The runs have a frozen core, and on our test molecules r²SCAN's 2p shifts of Al, Si, P and S were on average 6 to 7% larger than all-electron PySCF's, by up to 0.6 eV, and some metals' were off by as large a share or more. A small shift whose initial- and final-state parts nearly cancel can be off by a larger one. A member with unlike atoms of an element gives the sort that its note names. Unless the quantity names an element, that atom can be of another element from one member to the next, as the one that binds comes first. Outside metals each face has its own zero, its vacuum level, so a change of binding energy between faces includes that of their potentials, and spectra wouldn't show it as it stands. Members can differ in their site and coverage, and their own records have the known errors."], "members": [{"member": "bare Ru(0001)", "note": "1s of C in Hf(MeCp)2Me(OMe), bonded to 3 H and Hf, and to 3 Ru of the surface; counted from free Hf(MeCp)2Me(OMe)'s C bonded to 3 H and Hf; its own record has a doubt; its sort is unchecked against measurements", "r²SCAN": 1.58, "RPBE": 1.44, "PBEsol": 1.66}, {"member": "Ru(0001), with a quarter layer of O in hcp hollows (2×2)", "note": "1s of C in Hf(MeCp)2Me(OMe), bonded to 3 H and Hf; counted from free Hf(MeCp)2Me(OMe)'s C bonded to 3 H and Hf; its sort is unchecked against measurements", "r²SCAN": -0.4, "RPBE": -0.51, "PBEsol": -0.34}, {"member": "bare Mo(110)", "note": "1s of C in Hf(MeCp)2Me(OMe), bonded to 3 H and Hf, and to 3 Mo of the surface; counted from free Hf(MeCp)2Me(OMe)'s C bonded to 3 H and Hf; its own record has a doubt; its sort is unchecked against measurements", "r²SCAN": 1.37, "RPBE": 1.23, "PBEsol": 1.46}, {"member": "β-Si₃N₄(0001) with 6.0 NH₂ and 6.0 NH per nm²", "note": "1s of C in Hf(MeCp)2Me(OMe) (which has no bond to the surface), bonded to 3 H and Hf; counted from free Hf(MeCp)2Me(OMe)'s C bonded to 3 H and Hf; its sort is unchecked against measurements", "r²SCAN": -0.92, "HSE06": -0.93, "PBEsol": -0.95}, {"member": "hydroxylated α-Al₂O₃(0001), with 15.3 bridging OH per nm²", "note": "1s of C in Hf(MeCp)2Me(OMe) (which has no bond to the surface), bonded to 3 H and Hf; counted from free Hf(MeCp)2Me(OMe)'s C bonded to 3 H and Hf; its sort is unchecked against measurements", "r²SCAN": -0.55, "HSE06": -0.55, "PBEsol": -0.58}, {"member": "hydroxylated monoclinic HfO₂(-111), with 2.3 terminal OH and 2.3 bridging OH per nm²", "note": "1s of C in Hf(MeCp)2Me(OMe), bonded to 3 H and Hf; counted from free Hf(MeCp)2Me(OMe)'s C bonded to 3 H and Hf; its own record has a doubt; its sort is unchecked against measurements", "r²SCAN": -0.53, "HSE06": -0.52, "PBEsol": -0.57}, {"member": "amorphous SiO₂ with 4.1 OH per nm²", "note": "1s of C in Hf(MeCp)2Me(OMe) (which has no bond to the surface), bonded to 3 H and Hf; counted from free Hf(MeCp)2Me(OMe)'s C bonded to 3 H and Hf; its sort is unchecked against measurements", "r²SCAN": 0.37, "HSE06": 0.35, "PBEsol": 0.34}, {"member": "α-cristobalite SiO₂(101) with 4.9 single silanols per nm²", "note": "1s of C in Hf(MeCp)2Me(OMe) (which has no bond to the surface), bonded to 3 H and Hf; counted from free Hf(MeCp)2Me(OMe)'s C bonded to 3 H and Hf; its sort is unchecked against measurements", "r²SCAN": 0.31, "HSE06": 0.3, "PBEsol": 0.28}, {"member": "amorphous SiO₂ with 4.1 Si–CH₃ per nm²", "note": "1s of C in Hf(MeCp)2Me(OMe) (which has no bond to the surface), bonded to 3 H and Hf; counted from free Hf(MeCp)2Me(OMe)'s C bonded to 3 H and Hf; its sort is unchecked against measurements", "r²SCAN": -0.75, "HSE06": -0.74, "PBEsol": -0.8}, {"member": "α-cristobalite SiO₂(101) with 2.4 OSiMe₃ and 2.4 OH per nm²", "note": "1s of C in Hf(MeCp)2Me(OMe) (which has no bond to the surface), bonded to 3 H and Hf; counted from free Hf(MeCp)2Me(OMe)'s C bonded to 3 H and Hf; its sort is unchecked against measurements", "r²SCAN": -0.7, "HSE06": -0.69, "PBEsol": -0.74}], "agreement": {"margin": 0.1, "all methods": {"on_each_member's_sign": {"agree": 10, "disagree": 0}, "on_each_pair's_order": {"agree": 42, "disagree": 0, "too_close_to_tell": 3}}, "PBEsol against r²SCAN": {"on_each_member's_sign": {"agree": 10, "disagree": 0}, "on_each_pair's_order": {"agree": 42, "disagree": 0, "too_close_to_tell": 3}, "mean_difference": -0.002, "mean_absolute_difference_as_percent_of_the_mean_size": 6.4, "mean_absolute_difference_in_changes_between_members_as_percent_of_their_mean_size": 5.7}, "HSE06 against r²SCAN": {"on_each_member's_sign": {"agree": 7, "disagree": 0}, "on_each_pair's_order": {"agree": 18, "disagree": 0, "too_close_to_tell": 3}, "mean_difference": -0.00143, "mean_absolute_difference_as_percent_of_the_mean_size": 1.7, "mean_absolute_difference_in_changes_between_members_as_percent_of_their_mean_size": 2.4}, "RPBE against r²SCAN": {"on_each_member's_sign": {"agree": 3, "disagree": 0}, "on_each_pair's_order": {"agree": 3, "disagree": 0}, "mean_difference": -0.13, "mean_absolute_difference_as_percent_of_the_mean_size": 11.6, "mean_absolute_difference_in_changes_between_members_as_percent_of_their_mean_size": 1.5}}}, {"quantity": "shift from free Hf(MeCp)2Me(OMe)'s C bonded to H, 2 C and Hf, in eV", "methods_and_checks": ["Plane-wave PAW DFT in VASP 6.6.1, as the difference of total energies with and without a core hole, corrected on a surface for the hole's periodic images. Each functional takes the same structure, which r²SCAN+rVV10 in our DFT code relaxed, mostly from a learned potential's proposal. Each element's binding energies are tied to one measured line, so the functionals' agreement on their size shows little, and it's their changes between members that test them. The runs have a frozen core, and on our test molecules r²SCAN's 2p shifts of Al, Si, P and S were on average 6 to 7% larger than all-electron PySCF's, by up to 0.6 eV, and some metals' were off by as large a share or more. A small shift whose initial- and final-state parts nearly cancel can be off by a larger one. A member with unlike atoms of an element gives the sort that its note names. Unless the quantity names an element, that atom can be of another element from one member to the next, as the one that binds comes first. Outside metals each face has its own zero, its vacuum level, so a change of binding energy between faces includes that of their potentials, and spectra wouldn't show it as it stands. Members can differ in their site and coverage, and their own records have the known errors."], "members": [{"member": "bare Ru(0001)", "note": "1s of C in Hf(MeCp)2Me(OMe), bonded to H, 2 C and Hf, and to Ru of the surface; counted from free Hf(MeCp)2Me(OMe)'s C bonded to H, 2 C and Hf (the mean of 4 such atoms, at 289.76 eV in r²SCAN, which lie from 289.61 to 289.86); its own record has a doubt; its sort is unchecked against measurements", "RPBE": -0.3, "PBEsol": -0.11}, {"member": "Ru(0001), with a quarter layer of O in hcp hollows (2×2)", "note": "1s of C in Hf(MeCp)2Me(OMe), bonded to H, 2 C and Hf; counted from free Hf(MeCp)2Me(OMe)'s C bonded to H, 2 C and Hf (the mean of 8 such atoms, at 289.80 eV in r²SCAN, which lie from 289.61 to 289.94); its sort is unchecked against measurements", "r²SCAN": -0.12, "RPBE": -0.21, "PBEsol": -0.08}, {"member": "bare Mo(110)", "note": "1s of C in Hf(MeCp)2Me(OMe), bonded to H, 2 C and Hf, and to Mo of the surface; counted from free Hf(MeCp)2Me(OMe)'s C bonded to H, 2 C and Hf (the mean of 4 such atoms, at 289.76 eV in r²SCAN, which lie from 289.61 to 289.86); its own record has a doubt; its sort is unchecked against measurements", "RPBE": -0.51, "PBEsol": -0.3}, {"member": "β-Si₃N₄(0001) with 6.0 NH₂ and 6.0 NH per nm²", "note": "1s of C in Hf(MeCp)2Me(OMe) (which has no bond to the surface), bonded to H, 2 C and Hf; counted from free Hf(MeCp)2Me(OMe)'s C bonded to H, 2 C and Hf (the one at 289.86 eV in r²SCAN, 1.41, 1.42 and 2.50 Å from its heavy neighbours); its sort is unchecked against measurements. Of its like atoms that share a line, only the one with the hole gives the shift. They differ in the gas, so a step to another member can include a change of atom.", "r²SCAN": -1.02, "HSE06": -1.03, "PBEsol": -1.05}, {"member": "hydroxylated α-Al₂O₃(0001), with 15.3 bridging OH per nm²", "note": "1s of C in Hf(MeCp)2Me(OMe) (which has no bond to the surface), bonded to H, 2 C and Hf; counted from free Hf(MeCp)2Me(OMe)'s C bonded to H, 2 C and Hf (the one at 289.61 eV in r²SCAN, 1.41, 1.42 and 2.54 Å from its heavy neighbours); its sort is unchecked against measurements. Of its like atoms that share a line, only the one with the hole gives the shift. They differ in the gas, so a step to another member can include a change of atom.", "r²SCAN": -0.58, "HSE06": -0.58, "PBEsol": -0.62}, {"member": "hydroxylated monoclinic HfO₂(-111), with 2.3 terminal OH and 2.3 bridging OH per nm²", "note": "1s of C in Hf(MeCp)2Me(OMe), bonded to H, 2 C and Hf; counted from free Hf(MeCp)2Me(OMe)'s C bonded to H, 2 C and Hf (the mean of 8 such atoms, at 289.80 eV in r²SCAN, which lie from 289.61 to 289.94); its own record has a doubt; its sort is unchecked against measurements", "r²SCAN": -0.25, "HSE06": -0.25, "PBEsol": -0.29}, {"member": "amorphous SiO₂ with 4.1 OH per nm²", "note": "1s of C in Hf(MeCp)2Me(OMe) (which has no bond to the surface), bonded to H, 2 C and Hf; counted from free Hf(MeCp)2Me(OMe)'s C bonded to H, 2 C and Hf (the mean of 8 such atoms, at 289.80 eV in r²SCAN, which lie from 289.61 to 289.94); its sort is unchecked against measurements", "r²SCAN": 0.21, "HSE06": 0.2}, {"member": "α-cristobalite SiO₂(101) with 4.9 single silanols per nm²", "note": "1s of C in Hf(MeCp)2Me(OMe) (which has no bond to the surface), bonded to H, 2 C and Hf; counted from free Hf(MeCp)2Me(OMe)'s C bonded to H, 2 C and Hf (the mean of 8 such atoms, at 289.80 eV in r²SCAN, which lie from 289.61 to 289.94); its sort is unchecked against measurements", "r²SCAN": 0.18, "HSE06": 0.18, "PBEsol": 0.14}, {"member": "amorphous SiO₂ with 4.1 Si–CH₃ per nm²", "note": "1s of C in Hf(MeCp)2Me(OMe) (which has no bond to the surface), bonded to H, 2 C and Hf; counted from free Hf(MeCp)2Me(OMe)'s C bonded to H, 2 C and Hf (the mean of 8 such atoms, at 289.80 eV in r²SCAN, which lie from 289.61 to 289.94); its sort is unchecked against measurements", "r²SCAN": -0.82, "HSE06": -0.82, "PBEsol": -0.87}, {"member": "α-cristobalite SiO₂(101) with 2.4 OSiMe₃ and 2.4 OH per nm²", "note": "1s of C in Hf(MeCp)2Me(OMe) (which has no bond to the surface), bonded to H, 2 C and Hf; counted from free Hf(MeCp)2Me(OMe)'s C bonded to H, 2 C and Hf (the mean of 8 such atoms, at 289.80 eV in r²SCAN, which lie from 289.61 to 289.94); its sort is unchecked against measurements", "r²SCAN": -0.81, "HSE06": -0.8, "PBEsol": -0.85}]}, {"quantity": "shift from free Hf(MeCp)2Me(OMe)'s C bonded to 3 H and C, in eV", "methods_and_checks": ["Plane-wave PAW DFT in VASP 6.6.1, as the difference of total energies with and without a core hole, corrected on a surface for the hole's periodic images. Each functional takes the same structure, which r²SCAN+rVV10 in our DFT code relaxed, mostly from a learned potential's proposal. Each element's binding energies are tied to one measured line, so the functionals' agreement on their size shows little, and it's their changes between members that test them. The runs have a frozen core, and on our test molecules r²SCAN's 2p shifts of Al, Si, P and S were on average 6 to 7% larger than all-electron PySCF's, by up to 0.6 eV, and some metals' were off by as large a share or more. A small shift whose initial- and final-state parts nearly cancel can be off by a larger one. A member with unlike atoms of an element gives the sort that its note names. Unless the quantity names an element, that atom can be of another element from one member to the next, as the one that binds comes first. Outside metals each face has its own zero, its vacuum level, so a change of binding energy between faces includes that of their potentials, and spectra wouldn't show it as it stands. Members can differ in their site and coverage, and their own records have the known errors."], "members": [{"member": "bare Ru(0001)", "note": "1s of C in Hf(MeCp)2Me(OMe), bonded to 3 H and C, and to Ru of the surface; counted from free Hf(MeCp)2Me(OMe)'s C bonded to 3 H and C (the one at 290.54 eV in r²SCAN, 1.50 Å from its heavy neighbour); its own record has a doubt; its sort is unchecked against measurements", "r²SCAN": -1.09, "RPBE": -1.22, "PBEsol": -1.03}, {"member": "Ru(0001), with a quarter layer of O in hcp hollows (2×2)", "note": "1s of C in Hf(MeCp)2Me(OMe), bonded to 3 H and C; counted from free Hf(MeCp)2Me(OMe)'s C bonded to 3 H and C; its sort is unchecked against measurements", "r²SCAN": -0.8, "RPBE": -0.95, "PBEsol": -0.8}, {"member": "bare Mo(110)", "note": "1s of C in Hf(MeCp)2Me(OMe), bonded to 3 H and C; counted from free Hf(MeCp)2Me(OMe)'s C bonded to 3 H and C; its own record has a doubt; its sort is unchecked against measurements", "r²SCAN": -0.74, "RPBE": -0.92, "PBEsol": -0.74}, {"member": "β-Si₃N₄(0001) with 6.0 NH₂ and 6.0 NH per nm²", "note": "1s of C in Hf(MeCp)2Me(OMe) (which has no bond to the surface), bonded to 3 H and C; counted from free Hf(MeCp)2Me(OMe)'s C bonded to 3 H and C; its sort is unchecked against measurements", "r²SCAN": -1.32, "HSE06": -1.33, "PBEsol": -1.37}, {"member": "hydroxylated α-Al₂O₃(0001), with 15.3 bridging OH per nm²", "note": "1s of C in Hf(MeCp)2Me(OMe) (which has no bond to the surface), bonded to 3 H and C; counted from free Hf(MeCp)2Me(OMe)'s C bonded to 3 H and C; its sort is unchecked against measurements", "r²SCAN": -1.01, "HSE06": -1.0, "PBEsol": -1.04}, {"member": "hydroxylated monoclinic HfO₂(-111), with 2.3 terminal OH and 2.3 bridging OH per nm²", "note": "1s of C in Hf(MeCp)2Me(OMe), bonded to 3 H and C; counted from free Hf(MeCp)2Me(OMe)'s C bonded to 3 H and C; its own record has a doubt; its sort is unchecked against measurements", "r²SCAN": -0.7, "HSE06": -0.67, "PBEsol": -0.76}, {"member": "amorphous SiO₂ with 4.1 OH per nm²", "note": "1s of C in Hf(MeCp)2Me(OMe) (which has no bond to the surface), bonded to 3 H and C; counted from free Hf(MeCp)2Me(OMe)'s C bonded to 3 H and C; its sort is unchecked against measurements", "r²SCAN": -0.07, "HSE06": -0.07, "PBEsol": -0.11}, {"member": "α-cristobalite SiO₂(101) with 4.9 single silanols per nm²", "note": "1s of C in Hf(MeCp)2Me(OMe) (which has no bond to the surface), bonded to 3 H and C; counted from free Hf(MeCp)2Me(OMe)'s C bonded to 3 H and C; its sort is unchecked against measurements", "r²SCAN": -0.28, "HSE06": -0.27, "PBEsol": -0.33}, {"member": "amorphous SiO₂ with 4.1 Si–CH₃ per nm²", "note": "1s of C in Hf(MeCp)2Me(OMe) (which has no bond to the surface), bonded to 3 H and C; counted from free Hf(MeCp)2Me(OMe)'s C bonded to 3 H and C; its sort is unchecked against measurements", "r²SCAN": -1.17, "HSE06": -1.16, "PBEsol": -1.22}, {"member": "α-cristobalite SiO₂(101) with 2.4 OSiMe₃ and 2.4 OH per nm²", "note": "1s of C in Hf(MeCp)2Me(OMe) (which has no bond to the surface), bonded to 3 H and C; the mean of 1 at -1.44 and 1 at -0.77 in r²SCAN; counted from free Hf(MeCp)2Me(OMe)'s C bonded to 3 H and C (the one at 290.54 eV in r²SCAN, 1.50 Å from its heavy neighbour) and free Hf(MeCp)2Me(OMe)'s C bonded to 3 H and C; its sort is unchecked against measurements", "r²SCAN": -1.1, "HSE06": -1.09, "PBEsol": -1.14}], "agreement": {"margin": 0.1, "all methods": {"on_each_member's_sign": {"agree": 9, "disagree": 0, "too_close_to_tell": 1}, "on_each_pair's_order": {"agree": 37, "disagree": 0, "too_close_to_tell": 8}}, "PBEsol against r²SCAN": {"on_each_member's_sign": {"agree": 9, "disagree": 0, "too_close_to_tell": 1}, "on_each_pair's_order": {"agree": 37, "disagree": 0, "too_close_to_tell": 8}, "mean_difference": -0.026, "mean_absolute_difference_as_percent_of_the_mean_size": 4.6, "mean_absolute_difference_in_changes_between_members_as_percent_of_their_mean_size": 8.4}, "HSE06 against r²SCAN": {"on_each_member's_sign": {"agree": 6, "disagree": 0, "too_close_to_tell": 1}, "on_each_pair's_order": {"agree": 19, "disagree": 0, "too_close_to_tell": 2}, "mean_difference": 0.00857, "mean_absolute_difference_as_percent_of_the_mean_size": 1.4, "mean_absolute_difference_in_changes_between_members_as_percent_of_their_mean_size": 2.4}, "RPBE against r²SCAN": {"on_each_member's_sign": {"agree": 3, "disagree": 0}, "on_each_pair's_order": {"agree": 2, "disagree": 0, "too_close_to_tell": 1}, "mean_difference": -0.153, "mean_absolute_difference_as_percent_of_the_mean_size": 17.5, "mean_absolute_difference_in_changes_between_members_as_percent_of_their_mean_size": 14.3}}}, {"quantity": "shift from free Hf(MeCp)2Me(OMe)'s C bonded to 3 H and O, in eV", "methods_and_checks": ["Plane-wave PAW DFT in VASP 6.6.1, as the difference of total energies with and without a core hole, corrected on a surface for the hole's periodic images. Each functional takes the same structure, which r²SCAN+rVV10 in our DFT code relaxed, mostly from a learned potential's proposal. Each element's binding energies are tied to one measured line, so the functionals' agreement on their size shows little, and it's their changes between members that test them. The runs have a frozen core, and on our test molecules r²SCAN's 2p shifts of Al, Si, P and S were on average 6 to 7% larger than all-electron PySCF's, by up to 0.6 eV, and some metals' were off by as large a share or more. A small shift whose initial- and final-state parts nearly cancel can be off by a larger one. A member with unlike atoms of an element gives the sort that its note names. Unless the quantity names an element, that atom can be of another element from one member to the next, as the one that binds comes first. Outside metals each face has its own zero, its vacuum level, so a change of binding energy between faces includes that of their potentials, and spectra wouldn't show it as it stands. Members can differ in their site and coverage, and their own records have the known errors."], "members": [{"member": "bare Ru(0001)", "note": "1s of C in Hf(MeCp)2Me(OMe), bonded to 3 H and O; counted from free Hf(MeCp)2Me(OMe)'s C bonded to 3 H and O; its own record has a doubt; its sort is unchecked against measurements", "r²SCAN": -0.66, "RPBE": -0.81, "PBEsol": -0.67}, {"member": "Ru(0001), with a quarter layer of O in hcp hollows (2×2)", "note": "1s of C in Hf(MeCp)2Me(OMe), bonded to 3 H and O; counted from free Hf(MeCp)2Me(OMe)'s C bonded to 3 H and O; its sort is unchecked against measurements", "r²SCAN": -0.97, "RPBE": -1.08, "PBEsol": -0.95}, {"member": "bare Mo(110)", "note": "1s of C in Hf(MeCp)2Me(OMe), bonded to 3 H and O; counted from free Hf(MeCp)2Me(OMe)'s C bonded to 3 H and O; its own record has a doubt; its sort is unchecked against measurements", "r²SCAN": -0.6, "RPBE": -0.78, "PBEsol": -0.62}, {"member": "β-Si₃N₄(0001) with 6.0 NH₂ and 6.0 NH per nm²", "note": "1s of C in Hf(MeCp)2Me(OMe) (which has no bond to the surface), bonded to 3 H and O; counted from free Hf(MeCp)2Me(OMe)'s C bonded to 3 H and O; its sort is unchecked against measurements", "r²SCAN": -1.33, "HSE06": -1.33, "PBEsol": -1.38}, {"member": "hydroxylated α-Al₂O₃(0001), with 15.3 bridging OH per nm²", "note": "1s of C in Hf(MeCp)2Me(OMe) (which has no bond to the surface), bonded to 3 H and O; counted from free Hf(MeCp)2Me(OMe)'s C bonded to 3 H and O; its sort is unchecked against measurements", "r²SCAN": -1.13, "HSE06": -1.13, "PBEsol": -1.17}, {"member": "hydroxylated monoclinic HfO₂(-111), with 2.3 terminal OH and 2.3 bridging OH per nm²", "note": "1s of C in Hf(MeCp)2Me(OMe), bonded to 3 H and O; counted from free Hf(MeCp)2Me(OMe)'s C bonded to 3 H and O; its own record has a doubt; its sort is unchecked against measurements", "r²SCAN": -0.58, "HSE06": -0.53, "PBEsol": -0.67}, {"member": "amorphous SiO₂ with 4.1 OH per nm²", "note": "1s of C in Hf(MeCp)2Me(OMe) (which has no bond to the surface), bonded to 3 H and O; counted from free Hf(MeCp)2Me(OMe)'s C bonded to 3 H and O; its sort is unchecked against measurements", "r²SCAN": 0.12, "HSE06": 0.12, "PBEsol": 0.08}, {"member": "α-cristobalite SiO₂(101) with 4.9 single silanols per nm²", "note": "1s of C in Hf(MeCp)2Me(OMe) (which has no bond to the surface), bonded to 3 H and O; counted from free Hf(MeCp)2Me(OMe)'s C bonded to 3 H and O; its sort is unchecked against measurements", "r²SCAN": -0.16, "HSE06": -0.16, "PBEsol": -0.2}, {"member": "amorphous SiO₂ with 4.1 Si–CH₃ per nm²", "note": "1s of C in Hf(MeCp)2Me(OMe) (which has no bond to the surface), bonded to 3 H and O; counted from free Hf(MeCp)2Me(OMe)'s C bonded to 3 H and O; its sort is unchecked against measurements", "r²SCAN": -1.27, "HSE06": -1.26, "PBEsol": -1.33}, {"member": "α-cristobalite SiO₂(101) with 2.4 OSiMe₃ and 2.4 OH per nm²", "note": "1s of C in Hf(MeCp)2Me(OMe) (which has no bond to the surface), bonded to 3 H and O; counted from free Hf(MeCp)2Me(OMe)'s C bonded to 3 H and O; its sort is unchecked against measurements", "r²SCAN": -1.35, "HSE06": -1.34, "PBEsol": -1.39}], "agreement": {"margin": 0.1, "all methods": {"on_each_member's_sign": {"agree": 9, "disagree": 0, "too_close_to_tell": 1}, "on_each_pair's_order": {"agree": 39, "disagree": 0, "too_close_to_tell": 6}}, "PBEsol against r²SCAN": {"on_each_member's_sign": {"agree": 9, "disagree": 0, "too_close_to_tell": 1}, "on_each_pair's_order": {"agree": 39, "disagree": 0, "too_close_to_tell": 6}, "mean_difference": -0.037, "mean_absolute_difference_as_percent_of_the_mean_size": 5.0, "mean_absolute_difference_in_changes_between_members_as_percent_of_their_mean_size": 5.6}, "HSE06 against r²SCAN": {"on_each_member's_sign": {"agree": 7, "disagree": 0}, "on_each_pair's_order": {"agree": 18, "disagree": 0, "too_close_to_tell": 3}, "mean_difference": 0.01, "mean_absolute_difference_as_percent_of_the_mean_size": 1.2, "mean_absolute_difference_in_changes_between_members_as_percent_of_their_mean_size": 2.4}, "RPBE against r²SCAN": {"on_each_member's_sign": {"agree": 3, "disagree": 0}, "on_each_pair's_order": {"agree": 2, "disagree": 0, "too_close_to_tell": 1}, "mean_difference": -0.147, "mean_absolute_difference_as_percent_of_the_mean_size": 19.7, "mean_absolute_difference_in_changes_between_members_as_percent_of_their_mean_size": 18.9}}}, {"quantity": "shift from free Hf(MeCp)2Me(OMe)'s C bonded to 3 C and Hf, in eV", "methods_and_checks": ["Plane-wave PAW DFT in VASP 6.6.1, as the difference of total energies with and without a core hole, corrected on a surface for the hole's periodic images. Each functional takes the same structure, which r²SCAN+rVV10 in our DFT code relaxed, mostly from a learned potential's proposal. Each element's binding energies are tied to one measured line, so the functionals' agreement on their size shows little, and it's their changes between members that test them. The runs have a frozen core, and on our test molecules r²SCAN's 2p shifts of Al, Si, P and S were on average 6 to 7% larger than all-electron PySCF's, by up to 0.6 eV, and some metals' were off by as large a share or more. A small shift whose initial- and final-state parts nearly cancel can be off by a larger one. A member with unlike atoms of an element gives the sort that its note names. Unless the quantity names an element, that atom can be of another element from one member to the next, as the one that binds comes first. Outside metals each face has its own zero, its vacuum level, so a change of binding energy between faces includes that of their potentials, and spectra wouldn't show it as it stands. Members can differ in their site and coverage, and their own records have the known errors."], "members": [{"member": "bare Ru(0001)", "note": "1s of C in Hf(MeCp)2Me(OMe), bonded to 3 C and Hf; counted from free Hf(MeCp)2Me(OMe)'s C bonded to 3 C and Hf; its own record has a doubt; its sort is unchecked against measurements", "r²SCAN": -0.11, "RPBE": -0.26, "PBEsol": -0.07}, {"member": "Ru(0001), with a quarter layer of O in hcp hollows (2×2)", "note": "1s of C in Hf(MeCp)2Me(OMe), bonded to 3 C and Hf; counted from free Hf(MeCp)2Me(OMe)'s C bonded to 3 C and Hf; its sort is unchecked against measurements", "r²SCAN": -0.12, "RPBE": -0.23, "PBEsol": -0.1}, {"member": "bare Mo(110)", "note": "1s of C in Hf(MeCp)2Me(OMe), bonded to 3 C and Hf; counted from free Hf(MeCp)2Me(OMe)'s C bonded to 3 C and Hf; its own record has a doubt; its sort is unchecked against measurements", "r²SCAN": -0.3, "RPBE": -0.46, "PBEsol": -0.28}, {"member": "β-Si₃N₄(0001) with 6.0 NH₂ and 6.0 NH per nm²", "note": "1s of C in Hf(MeCp)2Me(OMe) (which has no bond to the surface), bonded to 3 C and Hf; counted from free Hf(MeCp)2Me(OMe)'s C bonded to 3 C and Hf; its sort is unchecked against measurements", "r²SCAN": -1.02, "HSE06": -1.04, "PBEsol": -1.04}, {"member": "hydroxylated α-Al₂O₃(0001), with 15.3 bridging OH per nm²", "note": "1s of C in Hf(MeCp)2Me(OMe) (which has no bond to the surface), bonded to 3 C and Hf; counted from free Hf(MeCp)2Me(OMe)'s C bonded to 3 C and Hf; its sort is unchecked against measurements", "r²SCAN": -0.85, "HSE06": -0.86, "PBEsol": -0.87}, {"member": "hydroxylated monoclinic HfO₂(-111), with 2.3 terminal OH and 2.3 bridging OH per nm²", "note": "1s of C in Hf(MeCp)2Me(OMe), bonded to 3 C and Hf; counted from free Hf(MeCp)2Me(OMe)'s C bonded to 3 C and Hf; its own record has a doubt; its sort is unchecked against measurements", "r²SCAN": -0.3, "HSE06": -0.3, "PBEsol": -0.35}, {"member": "amorphous SiO₂ with 4.1 OH per nm²", "note": "1s of C in Hf(MeCp)2Me(OMe) (which has no bond to the surface), bonded to 3 C and Hf; counted from free Hf(MeCp)2Me(OMe)'s C bonded to 3 C and Hf; its sort is unchecked against measurements", "r²SCAN": 0.23, "HSE06": 0.22, "PBEsol": 0.22}, {"member": "α-cristobalite SiO₂(101) with 4.9 single silanols per nm²", "note": "1s of C in Hf(MeCp)2Me(OMe) (which has no bond to the surface), bonded to 3 C and Hf; counted from free Hf(MeCp)2Me(OMe)'s C bonded to 3 C and Hf; its sort is unchecked against measurements", "r²SCAN": 0.13, "HSE06": 0.12, "PBEsol": 0.1}, {"member": "amorphous SiO₂ with 4.1 Si–CH₃ per nm²", "note": "1s of C in Hf(MeCp)2Me(OMe) (which has no bond to the surface), bonded to 3 C and Hf; counted from free Hf(MeCp)2Me(OMe)'s C bonded to 3 C and Hf; its sort is unchecked against measurements", "r²SCAN": -0.89, "HSE06": -0.88, "PBEsol": -0.93}, {"member": "α-cristobalite SiO₂(101) with 2.4 OSiMe₃ and 2.4 OH per nm²", "note": "1s of C in Hf(MeCp)2Me(OMe) (which has no bond to the surface), bonded to 3 C and Hf; counted from free Hf(MeCp)2Me(OMe)'s C bonded to 3 C and Hf; its sort is unchecked against measurements", "r²SCAN": -0.9, "HSE06": -0.9, "PBEsol": -0.95}], "agreement": {"margin": 0.1, "all methods": {"on_each_member's_sign": {"agree": 7, "disagree": 0, "too_close_to_tell": 3}, "on_each_pair's_order": {"agree": 38, "disagree": 0, "too_close_to_tell": 7}}, "PBEsol against r²SCAN": {"on_each_member's_sign": {"agree": 7, "disagree": 0, "too_close_to_tell": 3}, "on_each_pair's_order": {"agree": 38, "disagree": 0, "too_close_to_tell": 7}, "mean_difference": -0.014, "mean_absolute_difference_as_percent_of_the_mean_size": 6.2, "mean_absolute_difference_in_changes_between_members_as_percent_of_their_mean_size": 6.8}, "HSE06 against r²SCAN": {"on_each_member's_sign": {"agree": 7, "disagree": 0}, "on_each_pair's_order": {"agree": 17, "disagree": 0, "too_close_to_tell": 4}, "mean_difference": -0.00571, "mean_absolute_difference_as_percent_of_the_mean_size": 1.4, "mean_absolute_difference_in_changes_between_members_as_percent_of_their_mean_size": 1.9}, "RPBE against r²SCAN": {"on_each_member's_sign": {"agree": 3, "disagree": 0}, "on_each_pair's_order": {"agree": 2, "disagree": 0, "too_close_to_tell": 1}, "mean_difference": -0.14, "mean_absolute_difference_as_percent_of_the_mean_size": 79.2, "mean_absolute_difference_in_changes_between_members_as_percent_of_their_mean_size": 26.3}}}, {"quantity": "shift from the substrate's own line, of a surface atom that the species has changed, in eV", "methods_and_checks": ["Plane-wave PAW DFT in VASP 6.6.1, as the difference of total energies with and without a core hole, corrected on a surface for the hole's periodic images. Each functional takes the same structure, which r²SCAN+rVV10 in our DFT code relaxed, mostly from a learned potential's proposal. Each element's binding energies are tied to one measured line, so the functionals' agreement on their size shows little, and it's their changes between members that test them. The runs have a frozen core, and on our test molecules r²SCAN's 2p shifts of Al, Si, P and S were on average 6 to 7% larger than all-electron PySCF's, by up to 0.6 eV, and some metals' were off by as large a share or more. A small shift whose initial- and final-state parts nearly cancel can be off by a larger one. A member with unlike atoms of an element gives the sort that its note names. Unless the quantity names an element, that atom can be of another element from one member to the next, as the one that binds comes first. Outside metals each face has its own zero, its vacuum level, so a change of binding energy between faces includes that of their potentials, and spectra wouldn't show it as it stands. Members can differ in their site and coverage, and their own records have the known errors."], "members": [{"member": "bare Ru(0001)", "note": "3d5/2 of surface Ru bonded to 9 Ru, and to C and Hf of the species; its own record has a doubt; its sort is unchecked against measurements", "r²SCAN": -0.25, "RPBE": -0.24, "PBEsol": -0.24}, {"member": "Ru(0001), with a quarter layer of O in hcp hollows (2×2)", "note": "3d5/2 of surface Ru bonded to O and 9 Ru, and to O of the species; its sort is unchecked against measurements", "r²SCAN": 0.21, "RPBE": 0.19, "PBEsol": 0.22}, {"member": "bare Mo(110)", "note": "3d5/2 of surface Mo bonded to 10 Mo, and to O of the species; its own record has a doubt; its sort is unchecked against measurements", "r²SCAN": 0.13, "RPBE": 0.09, "PBEsol": 0.1}, {"member": "hydroxylated monoclinic HfO₂(-111), with 2.3 terminal OH and 2.3 bridging OH per nm²", "note": "4f7/2 of surface Hf bonded to 6 O, and to O of the species; its own record has a doubt; its sort is unchecked against measurements", "r²SCAN": 0.09, "HSE06": 0.11, "PBEsol": 0.07}], "agreement": {"margin": 0.1, "all methods": {"on_each_member's_sign": {"agree": 2, "disagree": 0, "too_close_to_tell": 2}, "on_each_pair's_order": {"agree": 4, "disagree": 0, "too_close_to_tell": 2}}, "PBEsol against r²SCAN": {"on_each_member's_sign": {"agree": 2, "disagree": 0, "too_close_to_tell": 2}, "on_each_pair's_order": {"agree": 4, "disagree": 0, "too_close_to_tell": 2}, "mean_difference": -0.0075, "mean_absolute_difference_as_percent_of_the_mean_size": 10.3, "mean_absolute_difference_in_changes_between_members_as_percent_of_their_mean_size": 10.6}, "RPBE against r²SCAN": {"on_each_member's_sign": {"agree": 2, "disagree": 0, "too_close_to_tell": 1}, "on_each_pair's_order": {"agree": 2, "disagree": 0, "too_close_to_tell": 1}, "mean_difference": -0.0167, "mean_absolute_difference_as_percent_of_the_mean_size": 11.9, "mean_absolute_difference_in_changes_between_members_as_percent_of_their_mean_size": 10.9}}}, {"quantity": "Hf 4f7/2 binding energy from the clean face's vacuum level, in eV", "methods_and_checks": ["Plane-wave PAW DFT in VASP 6.6.1, as the difference of total energies with and without a core hole, corrected on a surface for the hole's periodic images. Each functional takes the same structure, which r²SCAN+rVV10 in our DFT code relaxed, mostly from a learned potential's proposal. Each element's binding energies are tied to one measured line, so the functionals' agreement on their size shows little, and it's their changes between members that test them. The runs have a frozen core, and on our test molecules r²SCAN's 2p shifts of Al, Si, P and S were on average 6 to 7% larger than all-electron PySCF's, by up to 0.6 eV, and some metals' were off by as large a share or more. A small shift whose initial- and final-state parts nearly cancel can be off by a larger one. A member with unlike atoms of an element gives the sort that its note names. Unless the quantity names an element, that atom can be of another element from one member to the next, as the one that binds comes first. Outside metals each face has its own zero, its vacuum level, so a change of binding energy between faces includes that of their potentials, and spectra wouldn't show it as it stands. Members can differ in their site and coverage, and their own records have the known errors."], "members": [{"member": "β-Si₃N₄(0001) with 6.0 NH₂ and 6.0 NH per nm²", "note": "4f7/2 of Hf in Hf(MeCp)2Me(OMe) (which has no bond to the surface), bonded to O and 11 C; its sort is unchecked against measurements", "r²SCAN": 19.88, "HSE06": 19.72, "PBEsol": 19.63}, {"member": "hydroxylated α-Al₂O₃(0001), with 15.3 bridging OH per nm²", "note": "4f7/2 of Hf in Hf(MeCp)2Me(OMe) (which has no bond to the surface), bonded to O and 11 C; its sort is unchecked against measurements", "r²SCAN": 20.21, "HSE06": 20.06, "PBEsol": 19.97}, {"member": "hydroxylated monoclinic HfO₂(-111), with 2.3 terminal OH and 2.3 bridging OH per nm²", "note": "4f7/2 of Hf in Hf(MeCp)2Me(OMe), bonded to O and 11 C, and to O of the surface; its own record has a doubt; its sort is unchecked against measurements", "r²SCAN": 21.06, "HSE06": 20.97, "PBEsol": 20.79}, {"member": "amorphous SiO₂ with 4.1 OH per nm²", "note": "4f7/2 of Hf in Hf(MeCp)2Me(OMe) (which has no bond to the surface), bonded to O and 11 C; its sort is unchecked against measurements", "r²SCAN": 21.31, "HSE06": 21.16, "PBEsol": 21.07}, {"member": "α-cristobalite SiO₂(101) with 4.9 single silanols per nm²", "note": "4f7/2 of Hf in Hf(MeCp)2Me(OMe) (which has no bond to the surface), bonded to O and 11 C; its sort is unchecked against measurements", "r²SCAN": 21.17, "HSE06": 21.03, "PBEsol": 20.93}, {"member": "amorphous SiO₂ with 4.1 Si–CH₃ per nm²", "note": "4f7/2 of Hf in Hf(MeCp)2Me(OMe) (which has no bond to the surface), bonded to O and 11 C; its sort is unchecked against measurements", "r²SCAN": 20.08, "HSE06": 19.95, "PBEsol": 19.81}, {"member": "α-cristobalite SiO₂(101) with 2.4 OSiMe₃ and 2.4 OH per nm²", "note": "4f7/2 of Hf in Hf(MeCp)2Me(OMe) (which has no bond to the surface), bonded to O and 11 C; its sort is unchecked against measurements", "r²SCAN": 20.11, "HSE06": 19.98, "PBEsol": 19.86}], "agreement": {"margin": 0.1, "all methods": {"on_each_member's_sign": {"agree": 7, "disagree": 0}, "on_each_pair's_order": {"agree": 18, "disagree": 0, "too_close_to_tell": 3}}, "HSE06 against r²SCAN": {"on_each_member's_sign": {"agree": 7, "disagree": 0}, "on_each_pair's_order": {"agree": 18, "disagree": 0, "too_close_to_tell": 3}, "mean_difference": -0.136, "mean_absolute_difference_as_percent_of_the_mean_size": 0.7, "mean_absolute_difference_in_changes_between_members_as_percent_of_their_mean_size": 3.6}, "PBEsol against r²SCAN": {"on_each_member's_sign": {"agree": 7, "disagree": 0}, "on_each_pair's_order": {"agree": 19, "disagree": 0, "too_close_to_tell": 2}, "mean_difference": -0.251, "mean_absolute_difference_as_percent_of_the_mean_size": 1.2, "mean_absolute_difference_in_changes_between_members_as_percent_of_their_mean_size": 2.2}}}, {"quantity": "O 1s binding energy from the clean face's vacuum level, in eV", "methods_and_checks": ["Plane-wave PAW DFT in VASP 6.6.1, as the difference of total energies with and without a core hole, corrected on a surface for the hole's periodic images. Each functional takes the same structure, which r²SCAN+rVV10 in our DFT code relaxed, mostly from a learned potential's proposal. Each element's binding energies are tied to one measured line, so the functionals' agreement on their size shows little, and it's their changes between members that test them. The runs have a frozen core, and on our test molecules r²SCAN's 2p shifts of Al, Si, P and S were on average 6 to 7% larger than all-electron PySCF's, by up to 0.6 eV, and some metals' were off by as large a share or more. A small shift whose initial- and final-state parts nearly cancel can be off by a larger one. A member with unlike atoms of an element gives the sort that its note names. Unless the quantity names an element, that atom can be of another element from one member to the next, as the one that binds comes first. Outside metals each face has its own zero, its vacuum level, so a change of binding energy between faces includes that of their potentials, and spectra wouldn't show it as it stands. Members can differ in their site and coverage, and their own records have the known errors."], "members": [{"member": "β-Si₃N₄(0001) with 6.0 NH₂ and 6.0 NH per nm²", "note": "1s of O in Hf(MeCp)2Me(OMe) (which has no bond to the surface), bonded to C and Hf; its sort is unchecked against measurements", "r²SCAN": 535.37, "HSE06": 535.26, "PBEsol": 535.51}, {"member": "hydroxylated α-Al₂O₃(0001), with 15.3 bridging OH per nm²", "note": "1s of O in Hf(MeCp)2Me(OMe) (which has no bond to the surface), bonded to C and Hf; its sort is unchecked against measurements", "r²SCAN": 535.58, "HSE06": 535.49, "PBEsol": 535.72}, {"member": "hydroxylated monoclinic HfO₂(-111), with 2.3 terminal OH and 2.3 bridging OH per nm²", "note": "1s of O in Hf(MeCp)2Me(OMe), bonded to C and Hf, and to Hf of the surface; its own record has a doubt; its sort is unchecked against measurements", "r²SCAN": 536.59, "HSE06": 536.56, "PBEsol": 536.68}, {"member": "amorphous SiO₂ with 4.1 OH per nm²", "note": "1s of O in Hf(MeCp)2Me(OMe) (which has no bond to the surface), bonded to C and Hf; its sort is unchecked against measurements", "r²SCAN": 537.09, "HSE06": 537.01, "PBEsol": 537.24}, {"member": "α-cristobalite SiO₂(101) with 4.9 single silanols per nm²", "note": "1s of O in Hf(MeCp)2Me(OMe) (which has no bond to the surface), bonded to C and Hf; its sort is unchecked against measurements", "r²SCAN": 536.83, "HSE06": 536.75, "PBEsol": 536.97}, {"member": "amorphous SiO₂ with 4.1 Si–CH₃ per nm²", "note": "1s of O in Hf(MeCp)2Me(OMe) (which has no bond to the surface), bonded to C and Hf; its sort is unchecked against measurements", "r²SCAN": 535.5, "HSE06": 535.41, "PBEsol": 535.63}, {"member": "α-cristobalite SiO₂(101) with 2.4 OSiMe₃ and 2.4 OH per nm²", "note": "1s of O in Hf(MeCp)2Me(OMe) (which has no bond to the surface), bonded to C and Hf; its sort is unchecked against measurements", "r²SCAN": 535.47, "HSE06": 535.38, "PBEsol": 535.61}], "agreement": {"margin": 0.1, "all methods": {"on_each_member's_sign": {"agree": 7, "disagree": 0}, "on_each_pair's_order": {"agree": 18, "disagree": 0, "too_close_to_tell": 3}}, "HSE06 against r²SCAN": {"on_each_member's_sign": {"agree": 7, "disagree": 0}, "on_each_pair's_order": {"agree": 18, "disagree": 0, "too_close_to_tell": 3}, "mean_difference": -0.0814, "mean_absolute_difference_as_percent_of_the_mean_size": 0.0, "mean_absolute_difference_in_changes_between_members_as_percent_of_their_mean_size": 3.0}, "PBEsol against r²SCAN": {"on_each_member's_sign": {"agree": 7, "disagree": 0}, "on_each_pair's_order": {"agree": 18, "disagree": 0, "too_close_to_tell": 3}, "mean_difference": 0.133, "mean_absolute_difference_as_percent_of_the_mean_size": 0.0, "mean_absolute_difference_in_changes_between_members_as_percent_of_their_mean_size": 2.2}}}, {"quantity": "C 1s binding energy from the clean face's vacuum level, in eV", "methods_and_checks": ["Plane-wave PAW DFT in VASP 6.6.1, as the difference of total energies with and without a core hole, corrected on a surface for the hole's periodic images. Each functional takes the same structure, which r²SCAN+rVV10 in our DFT code relaxed, mostly from a learned potential's proposal. Each element's binding energies are tied to one measured line, so the functionals' agreement on their size shows little, and it's their changes between members that test them. The runs have a frozen core, and on our test molecules r²SCAN's 2p shifts of Al, Si, P and S were on average 6 to 7% larger than all-electron PySCF's, by up to 0.6 eV, and some metals' were off by as large a share or more. A small shift whose initial- and final-state parts nearly cancel can be off by a larger one. A member with unlike atoms of an element gives the sort that its note names. Unless the quantity names an element, that atom can be of another element from one member to the next, as the one that binds comes first. Outside metals each face has its own zero, its vacuum level, so a change of binding energy between faces includes that of their potentials, and spectra wouldn't show it as it stands. Members can differ in their site and coverage, and their own records have the known errors."], "members": [{"member": "β-Si₃N₄(0001) with 6.0 NH₂ and 6.0 NH per nm²", "note": "1s of C in Hf(MeCp)2Me(OMe) (which has no bond to the surface), bonded to 3 H and O; its sort is unchecked against measurements", "r²SCAN": 290.4, "HSE06": 290.38, "PBEsol": 290.33}, {"member": "hydroxylated α-Al₂O₃(0001), with 15.3 bridging OH per nm²", "note": "1s of C in Hf(MeCp)2Me(OMe) (which has no bond to the surface), bonded to H, 2 C and Hf; its sort is unchecked against measurements", "r²SCAN": 289.03, "HSE06": 289.11, "PBEsol": 289.09}, {"member": "hydroxylated monoclinic HfO₂(-111), with 2.3 terminal OH and 2.3 bridging OH per nm²", "note": "1s of C in Hf(MeCp)2Me(OMe), bonded to 3 H and O; its own record has a doubt; its sort is unchecked against measurements", "r²SCAN": 291.15, "HSE06": 291.18, "PBEsol": 291.03}, {"member": "amorphous SiO₂ with 4.1 OH per nm²", "note": "1s of C in Hf(MeCp)2Me(OMe) (which has no bond to the surface), bonded to H, 2 C and Hf; its sort is unchecked against measurements", "r²SCAN": 290.01, "HSE06": 290.08, "PBEsol": 290.07}, {"member": "α-cristobalite SiO₂(101) with 4.9 single silanols per nm²", "note": "1s of C in Hf(MeCp)2Me(OMe) (which has no bond to the surface), bonded to H, 2 C and Hf; its sort is unchecked against measurements", "r²SCAN": 289.99, "HSE06": 290.06, "PBEsol": 290.04}, {"member": "amorphous SiO₂ with 4.1 Si–CH₃ per nm²", "note": "1s of C in Hf(MeCp)2Me(OMe) (which has no bond to the surface), bonded to 3 H and O; its sort is unchecked against measurements", "r²SCAN": 290.46, "HSE06": 290.45, "PBEsol": 290.38}, {"member": "α-cristobalite SiO₂(101) with 2.4 OSiMe₃ and 2.4 OH per nm²", "note": "1s of C in Hf(MeCp)2Me(OMe) (which has no bond to the surface), bonded to 3 H and O; its sort is unchecked against measurements", "r²SCAN": 290.38, "HSE06": 290.37, "PBEsol": 290.31}]}]}